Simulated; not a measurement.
{"formula": "IrSbS", "space_group": "P2_13", "property": "infrared spectrum", "method": {"name": "r²SCAN, from the harmonic vibrations at Γ and the Born charges", "program": "dft", "known_error": "In our tests of r²SCAN on 200 measured infrared and Raman lines of 41 crystals, half of the frequencies were within 1.6% and nine in ten within 7%, soft ones worst, but no intensity was compared with a measurement."}, "notes": ["By symmetry, the optical modes are 3A + 3E, seen in Raman spectra alone; and 8T, seen in both Raman and infrared spectra.", "Only a few kinds of bond are examined in naming a mode's motion, so it may also stretch others.", "The lines are at their harmonic, transverse frequencies. Stability away from Γ wasn't calculated. Intensities are areas, averaged over directions and for a mole of the formula as it's written. A relative one has the largest as 100, and is null where symmetry forbids the line. Only the main shares of the kinetic energy are given.", "The values leave out spin–orbit coupling.", "The remaining notes are on the crystal's structure and ground state.", "The gap in r²SCAN is typically 20 to 30% too narrow, by our tests.", "With spin–orbit coupling a gap in r²SCAN is usually too narrow, so it needn't be nearer the real one than the gap without."], "structure": {"cell": {"a": 6.073}, "sites": [["Ir", "4a", 0.0119, 0.0119, 0.0119], ["Sb", "4a", 0.3779, 0.3779, 0.3779], ["S", "4a", 0.6164, 0.6164, 0.6164]], "relaxed_in": "r²SCAN", "starting_structure": "a calculated one from the Materials Project"}, "values": {"infrared_active_lines": 8, "strongest_line_cm-1": 213, "its_intensity_km_per_mol": 266, "total_intensity_km_per_mol": 555, "highest_polar_longitudinal_frequency_cm-1": 358, "lines": [{"frequency_cm-1": 110, "symmetry": "A", "relative_intensity": null, "raman_active": true, "kinetic_energy": "Ir 49%, Sb 46%"}, {"frequency_cm-1": 112, "symmetry": "T", "relative_intensity": 7, "raman_active": true, "kinetic_energy": "Ir 67%, Sb 29%"}, {"frequency_cm-1": 118, "symmetry": "E", "relative_intensity": null, "raman_active": true, "kinetic_energy": "Ir 69%, Sb 30%"}, {"frequency_cm-1": 154, "symmetry": "T", "relative_intensity": 4, "raman_active": true, "kinetic_energy": "Ir 92%"}, {"frequency_cm-1": 166, "symmetry": "A", "relative_intensity": null, "raman_active": true, "kinetic_energy": "Ir 50%, Sb 49%"}, {"frequency_cm-1": 169, "symmetry": "T", "relative_intensity": 34, "raman_active": true, "kinetic_energy": "Sb 77%, Ir 21%"}, {"frequency_cm-1": 208, "symmetry": "E", "relative_intensity": null, "raman_active": true, "kinetic_energy": "Sb 70%, Ir 28%"}, {"frequency_cm-1": 213, "symmetry": "T", "relative_intensity": 100, "raman_active": true, "kinetic_energy": "Sb 71%, Ir 27%"}, {"frequency_cm-1": 226, "symmetry": "T", "relative_intensity": 58, "raman_active": true, "kinetic_energy": "Sb 71%, Ir 27%"}, {"frequency_cm-1": 293, "symmetry": "E", "relative_intensity": null, "raman_active": true, "kinetic_energy": "S 96%", "motion": "stretches Ir–S"}, {"frequency_cm-1": 303, "symmetry": "T", "relative_intensity": 0, "raman_active": true, "kinetic_energy": "S 91%", "motion": "stretches Ir–S"}, {"frequency_cm-1": 317, "symmetry": "T", "relative_intensity": 6, "raman_active": true, "kinetic_energy": "S 96%", "motion": "stretches Ir–S"}, {"frequency_cm-1": 340, "symmetry": "A", "relative_intensity": null, "raman_active": true, "kinetic_energy": "S 95%", "motion": "stretches Sb–S"}, {"frequency_cm-1": 358, "symmetry": "T", "relative_intensity": 0, "raman_active": true, "kinetic_energy": "S 92%", "motion": "stretches Sb–S"}]}, "ground_state": {"method": "r²SCAN", "program": "dft", "energy_above_hull_meV_per_atom": 0, "magnetic_order": "none"}, "notes_on_the_results": {"notes": ["The Born charges, as means over directions and each element's atoms, are −3.54 for Ir, 3.61 for Sb and −0.07 for S. A line's dipole needn't follow from the mean Born charges, since their principal values run from −4.94 to −2.84 for Ir and from −0.32 to 0.42 for S. A flat surface's strongest phonon polariton, at which the permittivity is −1, lies at 239 cm⁻¹."]}, "run_times": {"this_property": ["r²SCAN DFPT Γ-point phonons, permittivity and Born charges with their ground state (12 atoms, 5×5×5 k-mesh, further k-points of its own for the field's response): 39 s on 16 vCPUs (AMD EPYC)."]}}